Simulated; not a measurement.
{"formula": "Ca2Co2GeN", "space_group": "Immm", "property": "magnetic ground state among collinear orders", "method": {"name": "r²SCAN", "program": "dft", "known_error": "On metals of V to Ni other than oxides and halides in our tests, it told rightly whether a magnet has a net moment or is an antiferromagnet in 82 of 96, made strong magnets' net moments 14% too large on average, and gave moments to 13 of 22 that have no magnetic order. Its competing phases and elements may have used any of our builds. Put on one zero, their energies agreed within 0.13 meV per atom in nine of ten, but about one magnetic run in fifty ended in another state."}, "notes": ["The moments are spins alone, and a site's is that within a sphere whose radius is about 0.4 of its atom's shortest bond.", "Plain r²SCAN's moments in the antiferromagnetic metals that we tested were about right where the measured ones are large, but 1 to 2 μB too high where those are about 2 μB or less. Plain r²SCAN also gives moments, small or large, to many metals that have no magnetic order.", "r²SCAN puts the magnetic metals Cr, Fe and Co too low in energy beside many of their compounds, so this crystal's energy above the hull may be too high."], "caution": "Some of these results are doubtful; see the notes after them.", "structure": {"cell": {"a": 3.924, "b": 6.006, "c": 8.779}, "sites": [["Ca", "4i", 0, 0, 0.317], ["Co", "4g", 0, 0.2084, 0], ["Ge", "2b", 0, 0.5, 0.5], ["N", "2d", 0.5, 0, 0.5]], "relaxed_in": "r²SCAN", "starting_structure": "a calculated one, made by putting other elements into a structure from the Materials Project or the Crystallography Open Database and relaxing it with the learned potential PET-OMat"}, "values": {"magnetic_order": "antiferromagnetic", "kind_of_order_is_decided_in_this_method": true, "net_moment_μB_per_formula_unit": 0.0, "site_moments_μB": {"Co": [0.98, -0.98]}, "list_of_orders": [{"order": "the ground state's order (spins opposed in none of the Co–Co pairs at 2.50 Å, all at 3.50 Å, all at 3.92 Å and half at 4.83 Å)", "energy_meV_per_magnetic_atom": -49}, {"order": "spins opposed in all of the Co–Co pairs at 2.50 Å, all at 3.50 Å, none at 3.92 Å and all at 4.83 Å", "energy_meV_per_magnetic_atom": -38}, {"order": "spins opposed in all of the Co–Co pairs at 2.50 Å, all at 3.50 Å, all at 3.92 Å and half at 4.83 Å", "energy_meV_per_magnetic_atom": -34}, {"order": "spins opposed in all of the Co–Co pairs at 2.50 Å, all at 3.50 Å, none at 3.92 Å and none at 4.83 Å", "energy_meV_per_magnetic_atom": -31}, {"order": "parallel spins (0.4 μB on Co)", "energy_meV_per_magnetic_atom": 0}]}, "ground_state": {"method": "r²SCAN", "program": "dft", "energy_above_hull_meV_per_atom": 40}, "notes_on_the_results": {"notes": ["By their coarse meshes of k-points, the list's energies can be several meV off.", "Spins are parallel out to 2.50 Å, and opposed in all of the Co–Co pairs at 3.50 Å and in all at 3.92 Å. The spins form (110) layers 1.4 to 1.9 Å apart, two up and two down. The pairs that N bridges at over 140° are Co–N–Co at 3.50 Å (180°), all opposed.", "This is the lowest state found from 21 collinear starts. The list's distances and energies, per Co, are from rougher runs with fewer k-points, on one structure close to the final one. With the two compared states relaxed and with the full k-points, this state lies 33 meV per Co below parallel spins. The list leaves out further states, from −19.4 up."]}}